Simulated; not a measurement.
{"material": "ZrO2 with Y on 6.25% of the cation sites and Mo on 3.12% of the cation sites, stress-free", "series": ["Fluorite oxides with 2 Y on cation sites and 1 Mo on cation sites, in a cell of 32 formula units, stress-free: the host changes", "ZrO2 with 2 X on cation sites and 1 Mo on cation sites, in a cell of 32 formula units, stress-free: the element X changes", "ZrO2 with 2n Y on cation sites and n Mo on cation sites, in a cell of 32 formula units, stress-free: the number n changes"], "method": "Plane-wave PAW DFT in our DFT code, with static nuclei, in a neutral periodic cell of 32 formula units, Zr29Y2MoO64. Structures were searched with the learned potential PET-MAD, which also proposed the steps, and relaxed on r²SCAN+rVV10's forces at the k-point (¼, ¼, ¼). Values in r²SCAN, PBEsol and LDA are each relaxed again in that functional, on its own lattice, and HSE06's are single points on the r²SCAN+rVV10 structures. Energies, gaps and charges are taken on four k-points that include Γ, after a search for lower electronic states, which also tries spin in the main method, and in the others if the gap is narrow. A gap is between the last filled and the first empty level there, a defect's included. The smooth cutoff is centred at 570 eV, or 510 eV in HSE06. The cell's edges are free and its angles held. The polar phase's long axis is a, its polar and spacer layers alternate along b, and its polar axis is c. Space groups are those of the pure oxides. The starting state was tested for a plateau by relaxing its atoms further, towards 0.001 eV/Å, and then its cell if they moved, and any fall of over 0.5 meV per formula unit was kept. The reversed states and any minimum on a route weren't tested so. The cations are in one fixed quasi-random arrangement. Coordinations are Hoppe's effective ones, with their weighted bond lengths. The dopants' and vacancies' sites aren't searched again in the reversed state, so it can differ in energy. Uniform reversal is a climbing elastic band on which the rows of anions along c are held in step, as is the ions' net shift along a and b. The atoms are otherwise free. A barrier is its top over the starting state. That top wasn't tested for a second unstable direction, so a lower way may lie beside it. The polarisation is half the charge that a reversal moves along c, by Berry phases. Those phases, and the images' and the reversed state's energies, are at (¼, ¼, ¼). The steepest slope is the field along c at which the band's own path would run downhill throughout. Nothing is relaxed in a field, so it only estimates the intrinsic coercive field. Real films switch by nuclei and moving walls, at lower fields. The free path holds no atoms, and its barrier depends on the cell's size. It was searched with PET-MAD, on which its way between the saddles rests. The other methods have only the saddle that is highest in the main one.", "known_errors": ["The checks against measurements give mean differences, for r²SCAN+rVV10 unless another method is named. Our marks were set beforehand. A value's is in brackets, and changes between compositions or stresses have to be within 50% of their size, with 80% going the right way.", "The polarisation by the tetragonal route, against spontaneous ones inferred from Y-doped HfO2 films: 12% off on 3 values (mark 20%). This met our marks.", "That polarisation, against √3 times the remanent one of (111) HfO2 films with Ce, Y or Zr: 2.1 times as large on 5 values (mark 20%); the changes are 46% off; 2 of 2 go the right way. This missed our marks. A remanent value counts only the part of a film that is polar and switches.", "The steepest slope of a uniform reversal's energy against its polarisation, on the route where it's least, against the coercive fields along c of (111) HfO2 films with Ce, Y or Zr: 7.7 times as large on 5 values (mark 50%). This missed our marks. Films switch by nuclei and moving walls.", "Barriers have no measured values. Other dopants weren't checked, nor the effects of vacancies or strain.", "VASP's r²SCAN+rVV10 differs by 4% on 22 barriers (of 74 meV per formula unit on average).", "In undoped crystals, on 24 barriers (of 106 meV per formula unit on average), the differences from the RPA are 5% for r²SCAN+rVV10, 7% for r²SCAN, 5% for PBEsol, 9% for LDA and 12% for HSE06.", "The free path is searched twice, the second time harder, and the lower sound one is kept. ", "Our DFT code warns that the Berry phases' mesh is coarse, but 2×2×4 k-points changed 15 polarisations by 0.3% at most.", "Another quasi-random arrangement of the dopants changed 48 uniform barriers by 11% on average, and 37 meV per formula unit at most."], "starting_state": {"r²SCAN+rVV10": {"a_b_c_A": [5.283, 5.074, 5.096], "volume_per_cation_site_A3": 34.15, "by_element": {"Y": {"coordination": 6.7, "bond_A": 2.263, "bader_charge_e": 2.25}, "Zr": {"coordination": 6.7, "bond_A": 2.145, "bader_charge_e": 2.69}, "Mo": {"coordination": 5.8, "bond_A": 1.947, "bader_charge_e": 2.85}, "O": {"coordination": 3.3, "bond_A": 2.138, "bader_charge_e": -1.33}}, "mean_anion_shifts_from_fluorite_A": {"tetragonal_along_a": 0.358, "polar_along_c": 0.282, "antipolar_along_c": 0.275}}, "gap_eV": {"r²SCAN+rVV10": 2.21, "HSE06": 3.21}}, "uniform_reversal": {"by the tetragonal structure": {"motion": "The threefold oxygens go back through their fluorite sites, and the same layers end polar.", "barrier_meV_per_formula_unit": {"r²SCAN+rVV10": 27.8, "r²SCAN": 25.4, "PBEsol": 28.5, "HSE06": 23.1}, "polarisation_uC_per_cm2": {"r²SCAN+rVV10": 52.4, "r²SCAN": 49.6, "PBEsol": 53.1, "LDA": 55.5}, "steepest_slope_as_a_field_there_and_back_MV_per_cm": {"r²SCAN+rVV10": [8.2, 8.2], "r²SCAN": [7.6, 7.3], "PBEsol": [8.4, 8.3]}, "reversed_state's_energy_meV_per_formula_unit": {"r²SCAN+rVV10": -6.0, "r²SCAN": -5.9, "PBEsol": -5.5, "LDA": -5.6}, "no_field": "In LDA the band takes another way, or is too irregular for one.", "r²SCAN+rVV10": {"tetragonal_minimum": "yes", "anions'_mean_travel_against_the_cations_A": 0.566, "effective_charge_of_an_anion_over_that_travel_e": -1.97, "images": {"charge_switched_uC_per_cm2": [0.0, 7.9, 15.3, 25.0, 32.2, 41.6, 52.1, 62.4, 71.0, 77.3, 88.3, 96.9, 104.8], "energy_meV_per_formula_unit": [0.0, 6.0, 18.5, 27.8, 23.5, 9.1, -0.4, 8.2, 20.2, 23.7, 14.8, 0.3, -6.0], "largest_force_left_eV_per_A": 0.06}}, "top": {"r²SCAN+rVV10": {"a_b_c_A": [5.267, 5.105, 5.108], "volume_per_cation_site_A3": 34.33, "by_element": {"Y": {"coordination": 6.9, "bond_A": 2.279, "bader_charge_e": 2.26}, "Zr": {"coordination": 6.3, "bond_A": 2.135, "bader_charge_e": 2.69}, "Mo": {"coordination": 4.3, "bond_A": 1.838, "bader_charge_e": 2.84}, "O": {"coordination": 3.1, "bond_A": 2.123, "bader_charge_e": -1.33}}, "mean_anion_shifts_from_fluorite_A": {"tetragonal_along_a": 0.313, "polar_along_c": 0.14, "antipolar_along_c": 0.113}}, "gap_eV": {"r²SCAN+rVV10": 2.47, "HSE06": 3.47}}}, "with the layers changing roles": {"motion": "The spacer layers turn polar as the polar ones turn into spacers. Halfway is the Pbcn structure, or the tetragonal one where the antipolar shift vanishes.", "barrier_meV_per_formula_unit": {"r²SCAN+rVV10": 30.5, "r²SCAN": 28.3, "PBEsol": 30.5, "HSE06": 27.2}, "polarisation_uC_per_cm2": {"r²SCAN+rVV10": 52.7, "r²SCAN": 50.0, "PBEsol": 53.4, "LDA": 55.8}, "steepest_slope_as_a_field_there_and_back_MV_per_cm": {"r²SCAN+rVV10": [7.4, 7.8], "r²SCAN": [6.9, 7.1], "PBEsol": [7.8, 8.0], "LDA": [8.4, 8.5]}, "reversed_state's_energy_meV_per_formula_unit": {"r²SCAN+rVV10": 1.4, "r²SCAN": 1.9, "PBEsol": 1.2, "LDA": 0.9}, "antipolar_shift_near_halfway_A": {"r²SCAN+rVV10": 0.0, "r²SCAN": 0.0, "PBEsol": 0.0, "LDA": 0.0}, "r²SCAN+rVV10": {"anions'_mean_travel_against_the_cations_A": 0.569, "effective_charge_of_an_anion_over_that_travel_e": -1.98, "images": {"charge_switched_uC_per_cm2": [0.0, 8.3, 16.3, 26.4, 28.7, 36.3, 44.0, 52.2, 61.9, 71.9, 78.9, 95.5, 105.5], "energy_meV_per_formula_unit": [0.0, 6.6, 19.1, 27.3, 27.1, 22.4, 15.5, 10.6, 16.9, 27.4, 30.4, 11.3, 1.4], "largest_force_left_eV_per_A": 0.08}}, "top": {"r²SCAN+rVV10": {"a_b_c_A": [5.266, 5.104, 5.103], "volume_per_cation_site_A3": 34.29, "by_element": {"Y": {"coordination": 7.0, "bond_A": 2.28, "bader_charge_e": 2.26}, "Zr": {"coordination": 6.3, "bond_A": 2.135, "bader_charge_e": 2.69}, "Mo": {"coordination": 4.9, "bond_A": 1.897, "bader_charge_e": 2.85}, "O": {"coordination": 3.1, "bond_A": 2.128, "bader_charge_e": -1.33}}, "mean_anion_shifts_from_fluorite_A": {"tetragonal_along_a": 0.313, "polar_along_c": -0.136, "antipolar_along_c": 0.113}}, "gap_eV": {"r²SCAN+rVV10": 2.42, "HSE06": 3.43}}}, "across the cation planes": {"motion": "The threefold oxygens go on through a plane of cations, by the Pbcm structure. That moves charge the opposite way to the other two routes.", "barrier_meV_per_formula_unit": {"r²SCAN+rVV10": 126.1, "r²SCAN": 139.3, "PBEsol": 131.0, "LDA": 127.4, "HSE06": 159.7}, "polarisation_uC_per_cm2": {"r²SCAN+rVV10": 66.8, "r²SCAN": 68.9, "PBEsol": 66.8, "LDA": 66.3}, "steepest_slope_as_a_field_there_and_back_MV_per_cm": {"r²SCAN+rVV10": [13.7, 13.7], "r²SCAN": [14.7, 14.6], "PBEsol": [14.6, 14.5], "LDA": [14.6, 14.6]}, "reversed_state's_energy_meV_per_formula_unit": {"r²SCAN+rVV10": 1.5, "r²SCAN": 1.9, "PBEsol": 1.3, "LDA": 1.0}, "r²SCAN+rVV10": {"anions'_mean_travel_against_the_cations_A": 0.705, "effective_charge_of_an_anion_over_that_travel_e": -2.02, "images": {"charge_switched_uC_per_cm2": [0.0, 8.2, 18.8, 32.6, 49.0, 66.9, 85.6, 102.1, 115.3, 125.1, 133.6], "energy_meV_per_formula_unit": [0.0, 6.9, 30.3, 70.5, 109.7, 126.0, 108.7, 69.1, 31.2, 9.0, 1.5], "largest_force_left_eV_per_A": 0.06}}, "top": {"r²SCAN+rVV10": {"a_b_c_A": [5.303, 5.019, 5.001], "volume_per_cation_site_A3": 33.28, "by_element": {"Y": {"coordination": 6.7, "bond_A": 2.274, "bader_charge_e": 2.24}, "Zr": {"coordination": 6.1, "bond_A": 2.13, "bader_charge_e": 2.67}, "Mo": {"coordination": 5.6, "bond_A": 1.919, "bader_charge_e": 2.84}, "O": {"coordination": 3.0, "bond_A": 2.111, "bader_charge_e": -1.33}}, "mean_anion_shifts_from_fluorite_A": {"tetragonal_along_a": 0.37, "polar_along_c": 0.623, "antipolar_along_c": 0.622}}, "gap_eV": {"r²SCAN+rVV10": 2.26, "HSE06": 3.22}}}}, "easiest_uniform_route": {"r²SCAN+rVV10": "by the tetragonal structure", "r²SCAN": "by the tetragonal structure", "PBEsol": "by the tetragonal structure or with the layers changing roles (within 2 meV)", "HSE06": "by the tetragonal structure"}, "lowest_free_path_found": {"search": "PET-MAD relaxed 14 paths, towards 3 reversed states. The one that was kept, by its r²SCAN+rVV10 top, began as the route by the tetragonal structure, taken as a moving front. It has 2 high summits in PET-MAD, of which r²SCAN+rVV10 refined 1.", "barrier_meV_per_formula_unit": {"r²SCAN+rVV10": 21.2, "r²SCAN": 18.4, "PBEsol": 21.6, "LDA": 21.7, "HSE06": 15.1}, "r²SCAN+rVV10": {"barrier_eV_per_cell": 0.68, "barrier_over_the_lowest_uniform_one": 0.76, "rows_of_oxygen_at_the_top": {"under a fifth of the way": 4, "on their way": 4, "over four fifths of the way": 0}}, "top": {"r²SCAN+rVV10": {"a_b_c_A": [5.271, 5.105, 5.109], "volume_per_cation_site_A3": 34.36, "by_element": {"Y": {"coordination": 6.8, "bond_A": 2.279, "bader_charge_e": 2.26}, "Zr": {"coordination": 6.4, "bond_A": 2.138, "bader_charge_e": 2.69}, "Mo": {"coordination": 4.8, "bond_A": 1.865, "bader_charge_e": 2.86}, "O": {"coordination": 3.1, "bond_A": 2.127, "bader_charge_e": -1.33}}, "mean_anion_shifts_from_fluorite_A": {"tetragonal_along_a": 0.322, "polar_along_c": 0.153, "antipolar_along_c": 0.135}}, "gap_eV": {"r²SCAN+rVV10": 2.64, "HSE06": 3.66}}}, "changes": {"from": "ZrO2, stress-free", "the barrier to uniform reversal by the tetragonal structure, in meV per formula unit": {"r²SCAN+rVV10": -14.4, "r²SCAN": -15.4, "PBEsol": -13.0, "HSE06": -18.0, "methods_agree_on_the_sign": "yes among these, but there is no value in LDA"}, "the barrier to uniform reversal with the layers changing roles, in meV per formula unit": "Not compared, as the two cases' bands pass by different structures halfway.", "the barrier to uniform reversal across the cation planes, in meV per formula unit": {"r²SCAN+rVV10": -3.0, "r²SCAN": -3.1, "PBEsol": -3.8, "LDA": -3.3, "HSE06": -4.1, "methods_agree_on_the_sign": "yes"}, "the barrier on the lowest free path found, in meV per formula unit": {"r²SCAN+rVV10": -21.0, "r²SCAN": -22.4, "PBEsol": -20.0, "LDA": -16.6, "HSE06": -25.8, "methods_agree_on_the_sign": "yes", "note": "The two paths differ in kind, as only one has its rows in step at its top."}, "the polarisation that reverses by the tetragonal structure, in μC/cm²": {"r²SCAN+rVV10": -1.3, "r²SCAN": -2.1, "PBEsol": -1.4, "LDA": -0.9, "methods_agree_on_the_sign": "yes"}, "the polarisation that reverses across the cation planes, in μC/cm²": {"r²SCAN+rVV10": 0.3, "r²SCAN": 1.1, "PBEsol": 0.6, "LDA": 0.2, "methods_agree_on_the_sign": "too close to tell"}}, "r²SCAN+rVV10_structure_at_the_top_by_the_tetragonal_structure": {"cell_A": [[10.534, 0.0, 0.0], [0.0, 10.209, 0.0], [0.0, 0.0, 10.216]], "fractional_positions": {"Y": "0.0066 0.0017 0.0122; 0.5067 0.4957 0.5115", "Zr": "0.0096 0.0060 0.5088; 0.9882 0.2490 0.2582; 0.9964 0.2464 0.7565; 0.0041 0.5033 0.0074; 0.0006 0.5053 0.5151; 0.9910 0.7490 0.2642; 0.9918 0.7463 0.7621; 0.2394 0.0077 0.2562; 0.2410 0.0030 0.7593; 0.2571 0.2429 0.9994; 0.2631 0.2392 0.5099; 0.2438 0.5045 0.7575; 0.2660 0.7522 0.0113; 0.2518 0.7480 0.5135; 0.5075 0.0066 0.0114; 0.5078 0.9968 0.5078; 0.5021 0.2452 0.2654; 0.4936 0.2439 0.7596; 0.5113 0.5107 0.0063; 0.5018 0.7511 0.2563; 0.4885 0.7440 0.7548; 0.7446 0.0080 0.2575; 0.7445 0.0007 0.7607; 0.7600 0.2457 0.0060; 0.7605 0.2454 0.5132; 0.7395 0.5059 0.2590; 0.7416 0.5046 0.7595; 0.7614 0.7503 0.0065; 0.7541 0.7458 0.5087", "Mo": "0.2342 0.5019 0.2621", "O": "0.1449 0.1414 0.1393; 0.1069 0.1427 0.3886; 0.1460 0.1267 0.6343; 0.1158 0.1437 0.8825; 0.0788 0.3982 0.1625; 0.1678 0.3987 0.3927; 0.0949 0.3807 0.6429; 0.1644 0.3955 0.9067; 0.1592 0.6251 0.1535; 0.0988 0.6384 0.3971; 0.1396 0.6308 0.6442; 0.1044 0.6411 0.9007; 0.1003 0.8764 0.1644; 0.1674 0.8981 0.4140; 0.0847 0.8862 0.6574; 0.1688 0.8894 0.9062; 0.3941 0.1381 0.1327; 0.3573 0.0975 0.3891; 0.3956 0.1189 0.6327; 0.3582 0.1109 0.8850; 0.3194 0.3878 0.1655; 0.4078 0.3376 0.4099; 0.3398 0.3598 0.6611; 0.4162 0.3548 0.9177; 0.4046 0.6337 0.1283; 0.3364 0.5999 0.3711; 0.3839 0.6221 0.6337; 0.3554 0.6140 0.8853; 0.3475 0.8778 0.1549; 0.4170 0.8366 0.4188; 0.3342 0.8621 0.6594; 0.4180 0.8552 0.9119; 0.6445 0.1366 0.1355; 0.6066 0.1260 0.3849; 0.6468 0.1275 0.6341; 0.6055 0.1380 0.8877; 0.5722 0.3997 0.1654; 0.6655 0.3771 0.4005; 0.5975 0.3811 0.6690; 0.6689 0.3994 0.9188; 0.6511 0.6347 0.1309; 0.6062 0.6334 0.3781; 0.6436 0.6335 0.6371; 0.6066 0.6397 0.8828; 0.5921 0.8950 0.1594; 0.6627 0.8884 0.4063; 0.5838 0.8887 0.6610; 0.6637 0.8986 0.9147; 0.8873 0.1239 0.1422; 0.8566 0.1152 0.3902; 0.8986 0.1180 0.6367; 0.8551 0.1206 0.8813; 0.8317 0.3644 0.1560; 0.9176 0.3591 0.4104; 0.8436 0.3647 0.6560; 0.9179 0.3575 0.9073; 0.9015 0.6204 0.1398; 0.8513 0.6134 0.3913; 0.8923 0.6167 0.6414; 0.8553 0.6111 0.8913; 0.8418 0.8644 0.1568; 0.9137 0.8599 0.4098; 0.8336 0.8601 0.6549; 0.9043 0.8562 0.8985"}}, "notes_on_the_results": {"doubts": ["In LDA the band by the tetragonal structure settled on another way than in r²SCAN+rVV10, so its top (33.1 meV per formula unit) isn't counted as this route's barrier."]}, "run_times": ["tighter r²SCAN+rVV10 relaxations of the phases in our DFT code, 12 runs (96 atoms): 49 to 86 s each on 8 vCPUs (AMD EPYC 9755).", "one route's r²SCAN+rVV10 relaxations and elastic bands in our DFT code, with starts and steps from PET-MAD, 3 runs (96 atoms): 692 to 1,280 s each on 8 vCPUs (AMD EPYC 9755).", "a search for paths with PET-MAD, and its r²SCAN+rVV10 saddles in our DFT code, 2 runs (96 atoms): 757 to 2,004 s each on 16 vCPUs (AMD EPYC 9755, Intel Xeon 6975P-C).", "r²SCAN+rVV10 single points in our DFT code, with a search for lower electronic states and Bader charges (96 atoms): 1,811 s on 8 vCPUs (AMD EPYC 9755).", "the phases, bands and saddle relaxed again in r²SCAN, in our DFT code, with steps from PET-MAD (96 atoms): 1,991 s on 8 vCPUs (AMD EPYC 9755).", "tighter r²SCAN relaxations of the phases in our DFT code (96 atoms): 256 s on 8 vCPUs (AMD EPYC 9755).", "r²SCAN single points in our DFT code, with a search for lower electronic states (96 atoms): 847 s on 8 vCPUs (AMD EPYC 9755).", "the phases, bands and saddle relaxed again in PBEsol, in our DFT code, with steps from PET-MAD (96 atoms): 1,164 s on 8 vCPUs (AMD EPYC 9755).", "tighter PBEsol relaxations of the phases in our DFT code (96 atoms): 205 s on 8 vCPUs (AMD EPYC 9755).", "PBEsol single points in our DFT code, with a search for lower electronic states (96 atoms): 138 s on 8 vCPUs (AMD EPYC 9755).", "the phases, bands and saddle relaxed again in LDA, in our DFT code, with steps from PET-MAD (96 atoms): 1,718 s on 8 vCPUs (AMD EPYC 9755).", "tighter LDA relaxations of the phases in our DFT code (96 atoms): 175 s on 8 vCPUs (AMD EPYC 9755).", "LDA single points in our DFT code, with a search for lower electronic states (96 atoms): 149 s on 8 vCPUs (AMD EPYC 9755).", "HSE06 single points in our DFT code, with a search for lower electronic states (96 atoms): 57 s on one H100.", "r²SCAN+rVV10 single points in our DFT code, with a search for lower electronic states and Berry phases (96 atoms): 2,228 s on 8 vCPUs (AMD EPYC 9755).", "r²SCAN single points in our DFT code, with a search for lower electronic states and Berry phases (96 atoms): 1,993 s on 8 vCPUs (AMD EPYC 9755).", "PBEsol single points in our DFT code, with a search for lower electronic states and Berry phases (96 atoms): 496 s on 8 vCPUs (AMD EPYC 9755).", "LDA single points in our DFT code, with a search for lower electronic states and Berry phases (96 atoms): 426 s on 8 vCPUs (AMD EPYC 9755).", "r²SCAN+rVV10 single points in our DFT code, with a search for lower electronic states, 2 runs (96 atoms): 186 to 531 s each on 8 vCPUs (AMD EPYC 9755)."]}